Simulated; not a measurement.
{"formula": "Ca2CuScO3Se", "space_group": "P4/nmm", "property": "infrared spectrum", "method": {"name": "r²SCAN, from the harmonic vibrations at Γ and the Born charges", "program": "dft", "known_error": "In our tests of r²SCAN on 200 measured infrared and Raman lines of 41 crystals, half of the frequencies were within 1.6% and nine in ten within 7%, soft ones worst, but no intensity was compared with a measurement."}, "notes": ["By symmetry, the optical modes are 6A1g + 2B1g + 8Eg, seen in Raman spectra alone; 6A2u + 7Eu, seen in infrared spectra alone; and B2u, seen in neither.", "Only a few kinds of bond are examined in naming a mode's motion, so it may also stretch others.", "The lines are at their harmonic, transverse frequencies, and a negative one is imaginary. Stability away from Γ wasn't calculated. Intensities are areas, averaged over directions and for a mole of the formula as it's written. A relative one has the largest as 100, and is null where symmetry forbids the line. Brackets give the direction of the field that is absorbed. Only the main shares of the kinetic energy are given.", "The remaining notes are on the crystal's structure and ground state.", "r²SCAN puts Cu's and Ag's filled d levels too high, so such a compound's gap is typically 0.8 to 1.5 eV too narrow, and can close."], "values": {"infrared_active_lines": 13, "strongest_line_cm-1": null, "as_calculated_for_the_unstable_structure": {"strongest_line_cm-1": 612, "its_intensity_km_per_mol": 1771, "total_intensity_km_per_mol": 6667, "highest_polar_longitudinal_frequency_cm-1": 775, "lines": [{"frequency_cm-1": -113, "symmetry": "Eu (⊥ c)", "relative_intensity": 40, "raman_active": false, "kinetic_energy": "Ca 50%, O 49%"}, {"frequency_cm-1": -83, "symmetry": "Eg", "relative_intensity": null, "raman_active": true, "kinetic_energy": "Ca 73%, O 26%"}, {"frequency_cm-1": 37, "symmetry": "Eg", "relative_intensity": null, "raman_active": true, "kinetic_energy": "Cu 56%, Se 33%"}, {"frequency_cm-1": 58, "symmetry": "Eu (⊥ c)", "relative_intensity": 0, "raman_active": false, "kinetic_energy": "Cu 52%, Ca 16%"}, {"frequency_cm-1": 82, "symmetry": "Eg", "relative_intensity": null, "raman_active": true, "kinetic_energy": "Ca 32%, O 29%, Sc 24%"}, {"frequency_cm-1": 88, "symmetry": "A2u (∥ c)", "relative_intensity": 3, "raman_active": false, "kinetic_energy": "Cu 38%, Ca 25%, Se 16%"}, {"frequency_cm-1": 95, "symmetry": "B1g", "relative_intensity": null, "raman_active": true, "kinetic_energy": "Cu 100%"}, {"frequency_cm-1": 119, "symmetry": "Eu (⊥ c)", "relative_intensity": 5, "raman_active": false, "kinetic_energy": "Se 62%, Cu 27%"}, {"frequency_cm-1": 135, "symmetry": "A1g", "relative_intensity": null, "raman_active": true, "kinetic_energy": "Ca 27%, Sc 26%, O 25%"}, {"frequency_cm-1": 145, "symmetry": "A2u (∥ c)", "relative_intensity": 15, "raman_active": false, "kinetic_energy": "Se 46%, Cu 39%"}, {"frequency_cm-1": 147, "symmetry": "Eu (⊥ c)", "relative_intensity": 4, "raman_active": false, "kinetic_energy": "Ca 54%, O 39%"}, {"frequency_cm-1": 160, "symmetry": "Eg", "relative_intensity": null, "raman_active": true, "kinetic_energy": "Se 65%, Cu 30%"}, {"frequency_cm-1": 193, "symmetry": "A1g", "relative_intensity": null, "raman_active": true, "kinetic_energy": "Se 71%, Sc 18%"}, {"frequency_cm-1": 196, "symmetry": "Eg", "relative_intensity": null, "raman_active": true, "kinetic_energy": "Ca 62%, O 26%"}, {"frequency_cm-1": 210, "symmetry": "B2u", "relative_intensity": null, "raman_active": false, "kinetic_energy": "O 100%"}, {"frequency_cm-1": 210, "symmetry": "B1g", "relative_intensity": null, "raman_active": true, "kinetic_energy": "O 100%"}, {"frequency_cm-1": 212, "symmetry": "Eu (⊥ c)", "relative_intensity": 39, "raman_active": false, "kinetic_energy": "Ca 45%, O 43%"}, {"frequency_cm-1": 227, "symmetry": "A1g", "relative_intensity": null, "raman_active": true, "kinetic_energy": "Ca 73%, Sc 17%"}, {"frequency_cm-1": 231, "symmetry": "Eg", "relative_intensity": null, "raman_active": true, "kinetic_energy": "O 80%, Ca 20%"}, {"frequency_cm-1": 234, "symmetry": "A2u (∥ c)", "relative_intensity": 4, "raman_active": false, "kinetic_energy": "Ca 86%"}, {"frequency_cm-1": 244, "symmetry": "A2u (∥ c)", "relative_intensity": 17, "raman_active": false, "kinetic_energy": "Ca 37%, O 33%, Sc 18%"}, {"frequency_cm-1": 313, "symmetry": "Eu (⊥ c)", "relative_intensity": 43, "raman_active": false, "kinetic_energy": "Sc 49%, O 47%"}, {"frequency_cm-1": 316, "symmetry": "A1g", "relative_intensity": null, "raman_active": true, "kinetic_energy": "Ca 87%"}, {"frequency_cm-1": 317, "symmetry": "Eg", "relative_intensity": null, "raman_active": true, "kinetic_energy": "Sc 47%, O 46%"}, {"frequency_cm-1": 400, "symmetry": "A2u (∥ c)", "relative_intensity": 44, "raman_active": false, "kinetic_energy": "O 46%, Sc 43%"}, {"frequency_cm-1": 461, "symmetry": "A1g", "relative_intensity": null, "raman_active": true, "kinetic_energy": "O 77%"}, {"frequency_cm-1": 612, "symmetry": "Eu (⊥ c)", "relative_intensity": 100, "raman_active": false, "kinetic_energy": "O 87%", "motion": "stretches Sc–O"}, {"frequency_cm-1": 612, "symmetry": "Eg", "relative_intensity": null, "raman_active": true, "kinetic_energy": "O 87%", "motion": "stretches Sc–O"}, {"frequency_cm-1": 686, "symmetry": "A1g", "relative_intensity": null, "raman_active": true, "kinetic_energy": "O 83%, Sc 17%", "motion": "stretches Sc–O"}, {"frequency_cm-1": 687, "symmetry": "A2u (∥ c)", "relative_intensity": 64, "raman_active": false, "kinetic_energy": "O 86%", "motion": "stretches Sc–O"}]}}, "structure": {"origin_choice": 2, "cell": {"a": 3.996, "c": 15.088}, "sites": [["Ca", "2c", 0.25, 0.25, 0.1944], ["Ca", "2c", 0.25, 0.25, 0.4166], ["Cu", "2a", 0.75, 0.25, 0], ["Sc", "2c", 0.25, 0.25, 0.6918], ["O", "2c", 0.25, 0.25, 0.5609], ["O", "4f", 0.75, 0.25, 0.2868], ["Se", "2c", 0.25, 0.25, 0.9002]], "relaxed_in": "r²SCAN", "starting_structure": "a calculated one from the Open Quantum Materials Database"}, "ground_state": {"method": "r²SCAN", "program": "dft", "energy_above_hull_meV_per_atom": 87, "magnetic_order": "none"}, "notes_on_the_results": {"notes": ["No line or strength counts as a value, since the structure is unstable.", "The Born charges, as means over directions and each element's atoms, are 2.63 for Ca, 0.82 for Cu, 3.96 for Sc, −2.69 for O and −1.97 for Se. A line's dipole needn't follow from the mean Born charges, since their principal values run from 2.24 to 3.45 for Ca, from 0.44 to 1.01 for Cu and from −4.24 to −1.78 for O.", "An imaginary frequency means that in r²SCAN the crystal would distort along that vibration. Moving the atoms along the vibration at 113i cm⁻¹ would lower the space group to Aem2 or Pmn2_1, or further, depending on how its components are combined."]}, "run_times": {"this_property": ["r²SCAN DFPT Γ-point phonons, permittivity and Born charges with their ground state (16 atoms, 64 k-points, further k-points of its own for the field's response): 96 s on 16 vCPUs (Intel Xeon)."]}}